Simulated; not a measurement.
{"formula": "CuAg4Ga7", "space_group": "P-3m1", "property": "Bader charges", "method": {"name": "r²SCAN, with Bader's analysis of the density", "program": "our DFT code", "known_error": "In our tests on over 100 crystals, our DFT code's and VASP's mean charges of an element differed by 0.01 e in the median, and by about 0.3 e at most, in perchlorates, where our DFT code's match a calculation with all the electrons."}, "notes": ["Sites are numbered by element in the order of the structure's list, and are given only where an element's atoms differ by 0.05 e or more.", "A Bader charge is not an oxidation state: in a salt it's usually smaller, and in an alloy it also counts how the atoms share the space.", "Our own script averages the atoms' charges, and gives any maximum of the density on a bond between two like atoms of a non-metal or metalloid to those atoms.", "Electrons between the atoms, as in an electride, count as an atom's unless the density has a maximum there."], "structure": {"cell": {"a": 2.981, "c": 25.776}, "sites": [["Cu", "1a", 0, 0, 0], ["Ag", "2d", "1/3", "2/3", 0.16], ["Ag", "2d", "1/3", "2/3", 0.4142], ["Ga", "1b", 0, 0, 0.5], ["Ga", "2c", 0, 0, 0.2449], ["Ga", "2d", "1/3", "2/3", 0.6707], ["Ga", "2d", "1/3", "2/3", 0.9262]], "relaxed_in": "r²SCAN", "starting_structure": "a calculated one from the Alexandria database"}, "values": {"mean_charges_e": {"Cu": -0.12, "Ag": -0.16, "Ga": 0.11}, "charges_of_unlike_sites_e": {"Ga1": 0.15, "Ga2": 0.08, "Ga3": 0.08, "Ga4": 0.15}, "mean_basin_volumes_Å3": {"Cu": 14.0, "Ag": 17.8, "Ga": 16.2}}, "ground_state": {"method": "r²SCAN", "program": "our DFT code", "energy_above_hull_meV_per_atom": 83, "magnetic_order": "none"}, "run_times": {"this_property": ["Our DFT code, r²SCAN single point with Bader charges (12 atoms, 576 k-points): 47 s on 4 vCPUs (Intel Xeon)."]}}